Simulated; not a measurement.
{"formula": "Li2SrGeSe4", "space_group": "I-42m", "property": "effective masses", "method": {"name": "r²SCAN without spin–orbit coupling or phonons, as the bare bands' conductivity masses, averaged over each edge's carriers at 300 K", "program": "The DFT code and BoltzTraP2 26.3.1", "known_error": "In our tests against HSE06 with spin–orbit coupling, r²SCAN's mean masses were 8% off for the electrons of 12 semiconductors and 13% off for the holes of nine, which were mostly too light."}, "notes": ["A carrier's mass is the harmonic mean over directions.", "The distance to the next band is the least at one k-point, among the states within 0.1 eV of the edge.", "Coordinates of k are in the reciprocal axes of the conventional cell.", "The remaining notes are on the crystal's structure and ground state.", "The gap in r²SCAN is typically 20 to 30% too narrow, by our tests."], "structure": {"cell": {"a": 6.917, "c": 8.12}, "sites": [["Li", "4d", 0, 0.5, 0.25], ["Sr", "2a", 0, 0, 0], ["Ge", "2b", 0, 0, 0.5], ["Se", "8i", 0.1976, 0.1976, 0.334]], "relaxed_in": "r²SCAN", "starting_structure": "a calculated one, made by putting other elements into a structure from the Materials Project or the Crystallography Open Database and relaxing it with the learned potential PET-OMat"}, "values": {"electron_mass_mₑ": 0.41, "electron_masses_by_direction_mₑ": {"in the ab plane": 0.44, "along c": 0.36}, "electron_density_of_states_mass_mₑ": 0.4, "effective_density_of_conduction_states_at_300_K_per_cm3": 6.4e+18, "conduction_bottom_at": "zone-boundary point k = (0, 0, 1)", "distance_to_the_next_conduction_band_eV": 2.31, "hole_mass_mₑ": 0.73, "hole_masses_by_direction_mₑ": {"in the ab plane": 0.6, "along c": 1.3}, "hole_density_of_states_mass_mₑ": 0.73, "effective_density_of_valence_states_at_300_K_per_cm3": 1.6e+19, "valence_top_at": "zone-boundary point k = (0, 0, 1)", "distance_to_the_next_valence_band_eV": 0.39}, "ground_state": {"method": "r²SCAN", "program": "dft", "energy_above_hull_meV_per_atom": 0, "magnetic_order": "none"}, "run_times": {"this_property": ["r²SCAN single point with band energies, 4 runs (8 atoms, 75 k-points): from 17 s (bands at 40 k-points) to 29 s (bands at 81 k-points) on 4 vCPUs (Intel Xeon), summing to 87 s.", "r²SCAN single point with band energies, 2 runs (8 atoms, 75 k-points, bands at 320 k-points): 10 to 13 s each on 16 vCPUs (AMD EPYC).", "BoltzTraP2, band interpolation and Boltzmann transport (8 atoms, 4 bands, 167 irreducible k-points): 10 s on 4 vCPUs (AMD EPYC).", "Together these used 13 vCPU-minutes."]}}